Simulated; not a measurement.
{"formula": "Hf3Se2", "space_group": "I4/mmm", "property": "electron–phonon coupling and superconductivity", "method": {"name": "Harmonic phonons and their coupling to the electrons by linear response in r²SCAN, without spin–orbit coupling, and then the isotropic Eliashberg equations, with an assumed μ* of 0.13, the conventional value (arXiv:cond-mat/9604124), which we take at the phonons' root mean square energy", "program": "dft", "known_error": "In our tests on 39 superconductors it gave 0.3 to 5.5 times the measured transition temperature, and typically 1.3 times, on 20 its λ was typically 1.5 times the value inferred from experiment, and a few metals that hardly superconduct, or don't, got transitions of up to 12 K."}, "notes": ["The mesh of phonons stands for a supercell 15 Å wide. The electrons' smearing of 0.4 eV, with which the phonons were calculated, can hide a weak charge-density wave. For the sums over the Fermi surface, the phonons and their coupling were interpolated onto a much denser mesh.", "A transition temperature of zero means that none was found down to 0.1 K."], "caution": "Some of these results are doubtful; see the notes after them.", "values": {"electron_phonon_coupling_lambda": 0.28, "lambda_by_the_element_that_moves": {"Hf": 0.22, "Se": 0.06}, "three_lowest_branches_share_of_lambda_percent": 55, "most_strongly_coupled_share_of_the_zone_that_gives_half_of_lambda_percent": 34, "superconducting_temperature_K": 0.0, "superconducting_temperature_at_other_mu_star_K": {"0.10": 0, "0.16": 0}, "superconducting_temperature_anisotropic_K": 0.0, "sommerfeld_coefficient_with_phonon_enhancement_mJ_per_K2_per_mol_of_formula_units": 4.4, "states_of_both_spins_at_fermi_level_per_eV_per_atom": 0.29, "plasma_energy_eV": 3.5, "root_mean_square_fermi_speed_1e6_m_per_s": 0.6, "coupling_weighted_logarithmic_mean_phonon_energy_meV": 11, "coupling_weighted_root_mean_square_phonon_energy_meV": 13, "lambda_times_mean_square_phonon_energy_meV2": 50, "phonon_energy_below_which_half_of_lambda_lies_meV": 11, "highest_phonon_energy_meV": 26}, "structure": {"cell": {"a": 3.542, "c": 16.819}, "sites": [["Hf", "2a", 0, 0, 0], ["Hf", "4e", 0, 0, 0.393], ["Se", "4e", 0, 0, 0.1692]], "relaxed_in": "r²SCAN+rVV10", "starting_structure": "a calculated one from the Alexandria database"}, "ground_state": {"method": "r²SCAN+rVV10", "program": "dft", "energy_above_hull_meV_per_atom": 39, "magnetic_order": "none"}, "notes_on_the_results": {"notes": ["The values aren't for the structure given, but for the one to which it relaxes again in r²SCAN without dispersion forces, where its volume is 3.9% larger and its cell's proportions change by 3%.", "With an eighth of the points on the mesh for the Fermi surface, λ comes out 1% higher. The full mesh's density of states is within 3% of the converged one. The phonons' own mesh wasn't refined. The phonons were calculated directly at none of the wavevectors that would double the primitive cell, so an instability there could be missed."]}, "run_times": {"this_property": ["r²SCAN single point (5 atoms, 100 k-points): 4 s on 4 vCPUs (AMD EPYC).", "r²SCAN relaxation, 2 runs (5 atoms): 15 s (800 k-points, 4 steps) and 19 s (512 k-points, 7 steps) on 4 vCPUs (AMD EPYC).", "r²SCAN DFPT electron–phonon coupling with its ground state, Boltzmann resistivity and Eliashberg equations (5 atoms, 200 k-points, 25-point q-mesh, 5,400-point fine k- and q-mesh): 7.8 min on 60 vCPUs (AMD EPYC).", "Together these used 7.8 vCPU-hours."]}}